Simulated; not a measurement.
{"formula": "Pb3(PO4)2", "space_group": "R-3m", "property": "orbital make-up of the electronic states", "method": {"name": "r²SCAN+rVV10, with Löwdin's projections of the states", "program": "our DFT code", "known_error": "In our tests on 61 crystals, our DFT code and VASP agreed within 0.05 eV on a centre and 1 point on a share nine times in ten, but another choice of orbitals often changes a share by 10 to 60% of itself, and typically moves a centre by 0.1 eV, or by 0.3 for an early metal's d and 0.7 for a metal's p."}, "notes": ["Our DFT code projects the states on free atoms' orbitals, made orthogonal by Löwdin's method, and our own script averages over energy, so counts and shares are approximate.", "A shell's centre is the mean energy of the middle 80% of its filled states, over all its element's atoms, and its marks are the means around their 10% and 90% points. Its count includes its share of the bonds, so a formally empty shell has one too.", "What a shell has below the lowest energy that is counted, as in the 2s bands of N, O and F, is left out, so its count can be short.", "Energies are from the valence-band top, and states are counted down to −12 eV, or −17 for Pb 6s. A shell may have gaps between its marks, so its centre is a mean and needn't be a level. Weight in a distant band can pull a mark far out, and the centre too.", "The shares of the highest filled and the lowest empty state are means over any states that are degenerate with them. Those within 0.3 eV can differ, since a flatter band nearby can outweigh that state.", "The rest of the states lies in shells that aren't named, such as most elements' outer s, or in no orbital, as between the atoms.", "These states are calculated without spin–orbit coupling, which would split Pb 6p.", "The remaining notes are on the crystal's structure and ground state.", "The gap in r²SCAN+rVV10 is typically 20 to 30% too narrow, by our tests.", "With spin–orbit coupling a gap in r²SCAN+rVV10 is usually too narrow, so it needn't be nearer the real one than the gap without."], "caution": "The crystal's structure or ground state is in some doubt; see the notes after the results.", "values": {"filled_shells": {"Pb 6s": {"electrons_per_atom": 1.9, "centre_eV": -5.25, "lower_mark_eV": -8.3, "upper_mark_eV": -0.9}, "Pb 6p": {"electrons_per_atom": 0.8, "centre_eV": -4.12, "lower_mark_eV": -7.4, "upper_mark_eV": -1.8}, "P 3p": {"electrons_per_atom": 1.0, "centre_eV": -5.22, "lower_mark_eV": -6.6, "upper_mark_eV": -3.3}, "O 2p": {"electrons_per_atom": 5.0, "centre_eV": -2.94, "lower_mark_eV": -6.5, "upper_mark_eV": -0.9}}, "shares_within_0.3_eV_of_the_valence_band_top_percent": {"O 2p": 76, "Pb 6s": 21, "Pb 6p": 1, "the rest": 2}, "shares_within_0.3_eV_of_the_conduction_band_bottom_percent": {"Pb 6p": 73, "O 2p": 8, "P 3p": 2, "Pb 6s": 2, "the rest": 15}, "shares_of_the_highest_filled_state_percent": {"O 2p": 77, "Pb 6s": 21, "the rest": 2}, "shares_of_the_lowest_empty_state_percent": {"Pb 6p": 75, "O 2p": 3, "P 3p": 3, "Pb 6s": 2, "the rest": 17}}, "structure": {"cell": {"a": 5.454, "c": 20.163}, "sites": [["Pb", "3a", 0, 0, 0], ["Pb", "6c", 0, 0, 0.2111], ["P", "6c", 0, 0, 0.4042], ["O", "6c", 0, 0, 0.3279], ["O", "18h", 0.1542, 0.8458, 0.5698]], "relaxed_in": "r²SCAN+rVV10", "starting_structure": "a calculated one from the Materials Project"}, "ground_state": {"method": "r²SCAN+rVV10", "program": "our DFT code", "energy_above_hull_meV_per_atom": 5, "magnetic_order": "none"}, "notes_on_the_results": {"notes": ["The remaining notes are on the crystal's structure and ground state.", "The crystal's relaxation began in space group C2/m with 13 atoms in the primitive cell, and ended within 0.03 Å of the higher symmetry of space group R-3m.", "The crystal lies 5 meV per atom above another structure of this formula, a measured one (COD 2102242) in space group C2/c."]}, "run_times": {"this_property": ["Our DFT code, r²SCAN+rVV10 single point with density of states (13 atoms, 6×6×6 k-mesh, 12×12×12 k-mesh for the density of states): 37 s on 16 vCPUs (AMD EPYC)."]}}